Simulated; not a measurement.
{"formula": "Mn3SeS3", "space_group": "I-43m", "property": "magnetic ground state among collinear orders", "method": {"name": "r²SCAN", "program": "dft", "known_error": "On metals of V to Ni other than oxides and halides in our tests, it told rightly whether a magnet has a net moment or is an antiferromagnet in 82 of 96, made strong magnets' net moments 14% too large on average, and gave moments to 13 of 22 that have no magnetic order. Its competing phases and elements may have used any of our builds. Put on one zero, their energies agreed within 0.13 meV per atom in nine of ten, but about one magnetic run in fifty ended in another state."}, "notes": ["The moments are spins alone, and a site's is that within a sphere whose radius is about 0.4 of its atom's shortest bond.", "The polarisation is averaged over about 0.1 eV.", "Without a U, r²SCAN can turn an insulating sulfide or selenide with moments into a metal, as r²SCAN did GaV₄S₈ in our tests, though most such metals had no gap in HSE06 either.", "r²SCAN can give a metal moments that are too large, or that the real one lacks, and can choose the wrong order.", "r²SCAN's large moments on Mn made several metals' volumes over 5% too large in our tests."], "caution": "Some of these results are doubtful; see the notes after them.", "structure": {"cell": {"a": 10.188}, "sites": [["Mn", "24g", 0.1252, 0.1252, 0.3731], ["Se", "8c", 0.1274, 0.1274, 0.1274], ["S", "24g", 0.1255, 0.1255, 0.6138]], "relaxed_in": "r²SCAN", "starting_structure": "a calculated one from the Alexandria database"}, "values": {"magnetic_order": "ferromagnetic", "kind_of_order_is_decided_in_this_method": false, "net_moment_μB_per_formula_unit": 13.0, "magnetisation_T": 1.15, "site_moments_μB": {"Mn": 4.04, "Se": -0.14}, "spin_polarisation_at_fermi_level_percent": 100, "whole_band_gap_of_the_insulating_spin_eV": 1.21, "list_of_orders": [{"order": "parallel spins", "energy_meV_per_magnetic_atom": 0}, {"order": "spins opposed in 2/3 of the Mn–Mn pairs at 3.57 Å, 2/3 at 3.61 Å and none at 5.09 Å", "energy_meV_per_magnetic_atom": 7.3}, {"order": "spins opposed in 1/3 of the Mn–Mn pairs at 3.57 Å, 73% at 3.61 Å and 1/3 at 5.09 Å", "energy_meV_per_magnetic_atom": 46}, {"order": "spins opposed in none of the Mn–Mn pairs at 3.57 Å, 2/5 at 3.61 Å and 1/3 at 5.09 Å", "energy_meV_per_magnetic_atom": 48}, {"order": "spins opposed in none of the Mn–Mn pairs at 3.57 Å, 4/5 at 3.61 Å and all at 5.09 Å", "energy_meV_per_magnetic_atom": 122}]}, "ground_state": {"method": "r²SCAN", "program": "dft", "energy_above_hull_meV_per_atom": 51}, "notes_on_the_results": {"notes": ["By their coarse meshes of k-points, the list's energies can be several meV off.", "The magnetic order is undecided, since the lowest states are too close to rank with confidence. One of them has opposed spins and no net moment, and the values are for another. The pairs that S bridges at over 140° are Mn–S–Mn at 5.09 Å (174°).", "This is the lowest state found from 11 collinear starts. The list's distances and energies, per Mn, are from rougher runs with fewer k-points, on the structure relaxed from parallel spins. With the two compared states relaxed and with the full k-points, the best other state lies 1.5 meV per Mn higher. The list leaves out further states, from +52 up.", "It is a half-metal, with its gap in the minority spin."]}}